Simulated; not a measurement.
{"formula": "CuNiSbS3", "space_group": "P2_12_12_1", "property": "Mössbauer parameters", "of": {"nucleus": "121Sb"}, "method": {"name": "r²SCAN", "program": "dft", "known_error": "In our tests its isomer shifts missed 16 measured ones by 0.5 mm/s on average, and its quadrupole couplings missed 83 measured ones of various elements, three of them Sb's, by 10% in the median."}, "notes": ["The parameters are for atoms at rest. Velocities are for the γ ray of 37.13 keV. The coupling is eQVzz, for the ground level's tabulated quadrupole moment Q of −543 mb (Stone, IAEA, INDC(NDS)-0833, 2021).", "The isomer shift is against InSb, from the density at the nucleus by a straight line that is fitted to the measured shifts of 16 sites. In our tests that line put InSb itself at +0.47 mm/s, and not at zero. How well it ranks similar crystals hasn't been tested.", "Spin–orbit coupling is left out, which can move the gradients at and beside Sb. In our tests it moved some heavy elements' by next to nothing, and Bi's in Bi₂Se₃ by over half.", "The remaining notes are on the crystal's structure and ground state.", "r²SCAN puts Cu's and Ag's filled d levels too high, so such a compound's gap is typically 0.6 to 1.1 eV too narrow, and can close."], "structure": {"cell": {"a": 4.907, "b": 7.44, "c": 12.326}, "sites": [["Cu", "4a", 0.0201, 0.1209, 0.4366], ["Ni", "4a", 0.0081, 0.6291, 0.7488], ["Sb", "4a", 0.0458, 0.1275, 0.1331], ["S", "4a", 0.2146, 0.1253, 0.9094], ["S", "4a", 0.223, 0.6296, 0.9075], ["S", "4a", 0.2191, 0.3768, 0.7045]], "relaxed_in": "r²SCAN", "starting_structure": "a calculated one from the Materials Project"}, "values": {"sites": {"Sb": {"isomer_shift_mm_per_s": -4.73, "quadrupole_coupling_mm_per_s": 9.87, "Vzz_1e21_V_per_m2": -22.5, "asymmetry": 0.42, "Vzz_axis": "along a"}}}, "ground_state": {"method": "r²SCAN", "program": "dft", "energy_above_hull_meV_per_atom": 0, "magnetic_order": "none"}, "notes_on_the_results": {"notes": ["By Löwdin's projections, Sb's valence shell holds 1.83 s and 2.53 p electrons, of which the p orbital along the axis of Vzz holds 0.99 electrons, and the two across it 0.77 each on average. These counts move charge from anions to cations, so they compare only between sites with like neighbours, and to about 0.03 electron. In our tests such counts followed large changes of a gradient, but not always those of about 10%. In a few test crystals an s electron was worth about −19 mm/s of shift, and a p electron +1."]}, "run_times": {"this_property": ["r²SCAN single point with electric field gradients (24 atoms, 108 k-points): 32 s on 16 vCPUs (AMD EPYC).", "r²SCAN single point (24 atoms, 108 k-points): 38 s on 16 vCPUs (AMD EPYC).", "Together these used 19 vCPU-minutes."]}}